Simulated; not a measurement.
{"formula": "HoMgSn", "space_group": "I4/mmm", "property": "surface energy and work function", "of": {"face": "(1 1 0)", "terminations": ["Mg, with HoSn at 1.54 Å beneath it as cut", "HoSn, with Mg at 1.55 Å beneath it as cut"]}, "method": {"name": "r²SCAN on a slab", "program": "our DFT code", "known_error": "In our r²SCAN tests, work functions were 0.2 eV too low on average and up to 0.7 (37 faces of 16 crystals), and five elements' mean surface energies within 21% of measurement; compounds' are untested."}, "notes": ["The surface stress is rough: in our test on one face of a metal, it went from 0.8 to 1.9 N/m with the mesh and the thickness.", "The cut breaks 8.2 Ho–Mg (3.42 Å), 8.2 Ho–Sn (3.12 Å), 8.2 Mg–Sn (3.07 Å) and 4.1 Mg–Mg (3.09 Å) bonds per nm², for the two new faces together.", "The slab's two sides differ, so its energy and stress are their means, and any pair of numbers is in the order of the terminations.", "The slab is bare and stoichiometric. A learned potential (PET-OMat) chose its cut and starting positions, from which r²SCAN relaxed it, with its middle held. A reconstruction may have been missed, and no other thickness was tried.", "The values leave out spin–orbit coupling.", "The remaining notes are on the crystal's structure and ground state.", "Ho is calculated as trivalent, with its 4f electrons held in the core, so their moment and levels are left out. Its PAW file is pslibrary's, regenerated with an added f projector that was set by agreement with VASP.", "The ground state's values with spin–orbit coupling are our DFT code's without it, plus the changes that VASP finds in r²SCAN, since our DFT code can't add it with our PAW files that hold 4f electrons in the core."], "caution": "The crystal's structure or ground state is in some doubt; see the notes after the results.", "values": {"mean_surface_energy_J_per_m2": 1.02, "work_function_eV": [3.63, 4.19], "mean_tensile_surface_stress_averaged_over_directions_N_per_m": 0.7, "outer_atoms_move_out_from_slab_middle_A": [{"Mg": -0.12}, {"Ho": -0.13, "Sn": 0.03}]}, "structure": {"cell": {"a": 4.368, "c": 15.801}, "sites": [["Ho", "4e", 0, 0, 0.1664], ["Mg", "4c", 0, 0.5, 0], ["Sn", "4e", 0, 0, 0.3633]], "relaxed_in": "r²SCAN", "starting_structure": "a calculated one from the Materials Project", "slab": {"atoms": 30, "thickness_A": 15.4, "surface_cell": {"a": 6.18, "b": 8.48, "gamma": 111.4}}}, "ground_state": {"method": "r²SCAN", "program": "our DFT code", "energy_above_hull_meV_per_atom": 0, "magnetic_order_without_4f_moments": "none"}, "notes_on_the_results": {"notes": ["Another cut of this face gives 1.01 J/m².", "The remaining notes are on the crystal's structure and ground state.", "Learned potentials relaxed some other structures of this formula and put them higher, and DFT didn't calculate them, so one may still be lower."]}, "run_times": {"this_property": ["The learned potential PET-OMat, first guess at the structure, which DFT may not use (6 atoms): 11 s on 4 vCPUs (AMD EPYC).", "The learned potential PET-OMat, screening and relaxations of candidate slabs, 3 runs (at most 112 atoms): from 35 s (1 face) to 2.7 min (12 faces) on 16 vCPUs, summing to 4.0 min.", "Our DFT code, r²SCAN relaxation in a fixed cell, 5 runs (cell with vacuum): from 9 s (12 atoms, 81 k-points, 4 steps) to 93 s (48 atoms, 27 k-points, 5 steps) on 16 vCPUs, summing to 5.2 min.", "Our DFT code, r²SCAN single point, 4 runs: from 35 s (12 atoms, 169 k-points, cell with vacuum) to 93 s (6 atoms, 1,456 k-points) on 4 vCPUs (AMD EPYC), summing to 4.1 min.", "Our DFT code, r²SCAN single point, 6 runs: from 28 s (12 atoms, 832 k-points) to 2.9 min (60 atoms, 36 k-points, cell with vacuum) on 16 vCPUs (AMD EPYC), summing to 7.5 min.", "Together these used 4.7 vCPU-hours.", "These runs were for 5 cuts of its faces together."]}}